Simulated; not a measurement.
{"formula": "LaZn", "space_group": "Pnma", "property": "plasma frequency and Fermi velocity", "method": {"name": "r²SCAN", "program": "The DFT code and BoltzTraP2 26.3.1", "known_error": "In our tests on 28 metals, its plasma frequencies missed the measured ones by 13% in the median and were mostly too high, most of all in the magnets Fe and FeSn, at 1.7 and 2.6 times the measured."}, "notes": ["BoltzTraP2 interpolated the bands from 440 irreducible k-points. The sums over the Fermi surface are at 300 K, without spin–orbit coupling. The plasma frequency is Drude's, unscreened. All electrons are taken to have one mean free path λ, which isn't calculated. Correlations that make electrons heavier are left out."], "values": {"plasma_frequency_eV": 2.51, "rms_fermi_velocity_1e5_m_per_s": 3.37, "resistivity_times_mean_free_path_1e-16_ohm_m2": 28.9, "lowest_plasma_frequency_eV": 2.27, "highest_plasma_frequency_eV": 2.87, "resistivity_times_mean_free_path_along_best_axis_1e-16_ohm_m2": 25.6, "resistivity_times_mean_free_path_along_worst_axis_1e-16_ohm_m2": 31.1}, "structure": {"cell": {"a": 6.793, "b": 4.7, "c": 6.599}, "sites": [["La", "4c", 0.1413, 0.25, 0.1392], ["Zn", "4c", 0.0567, 0.25, 0.606]], "relaxed_in": "r²SCAN", "starting_structure": "a calculated one from the Open Quantum Materials Database"}, "ground_state": {"method": "r²SCAN", "program": "dft", "energy_above_hull_meV_per_atom": 31, "magnetic_order": "none"}, "notes_on_the_results": {"notes": ["The plasma frequency is 2.87 eV along a, 2.34 along c and 2.27 along b, with a root mean square of 2.51. On their own k-mesh, these sums have 0.56 states per eV and atom at the Fermi level.", "The resistivity times λ is 25.6 × 10⁻¹⁶ Ω m² along a, 30.8 along b and 31.1 along c, with a harmonic mean of 28.9.", "The remaining notes are on the crystal's structure and ground state.", "The crystal lies 31 meV per atom above another structure of this formula, a measured one (COD 9008827) in space group Pm-3m."]}, "run_times": {"this_property": ["r²SCAN single point with band energies (8 atoms, 210 k-points, bands at 72 k-points): 42 s on 4 vCPUs (Intel Xeon).", "r²SCAN single point with band energies, 4 runs (8 atoms, 210 k-points): from 13 s (bands at 176 k-points) to 19 s (bands at 320 k-points) on 16 vCPUs, summing to 62 s.", "BoltzTraP2, band interpolation and Boltzmann transport, 3 runs (8 atoms, 7 bands): from 3 s (72 irreducible k-points) to 3 s (440 irreducible k-points) on 4 vCPUs (AMD EPYC), summing to 9 s.", "Together these used 20 vCPU-minutes."]}}